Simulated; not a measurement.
{"title": "H* + H* → H₂(g), at the two atoms of one dimer (Ge–H and Ge–H) on H-covered Si(001)-2×1, with its top two layers of Ge", "sort": "recombinative desorption", "process": "epitaxy on Si from the vapour, or its doping, pretreatment or contamination", "equation": "H* + H* → H₂(g)", "surface": "H-covered Si(001)-2×1, with its top two layers of Ge: rows of dimers, eight to a cell. Each dangling bond bears H. The site is the two atoms of one dimer (Ge and Ge), which each bear H. In the equation, * marks a group on the surface.", "series": [{"series": "recombinative desorption, as the top layers change (reaction: H* + H* → H₂(g); crystal: Si; face: (001)-2×1; cover of the other sites: H; site: the two atoms of one dimer)", "what_changes": "the top layers", "here": "with its top two layers of Ge, at the two atoms of one dimer (Ge–H and Ge–H)"}, {"series": "recombinative desorption, as the cover of the other sites changes (reaction: H* + H* → H₂(g); crystal: Si; face: (001)-2×1; top layers: with its top two layers of Ge; at the two atoms of one dimer (Ge–H and Ge–H))", "what_changes": "the cover of the other sites", "here": "H"}, {"series": "recombinative desorption, as the reaction changes (crystal: Si; face: (001)-2×1; cover of the other sites: H; site: the two atoms of one dimer; top layers: with its top two layers of Ge)", "what_changes": "the reaction", "here": "H* + H* → H₂(g), at the two atoms of one dimer (Ge–H and Ge–H)"}, {"series": "recombinative desorption, as the site changes (reaction: H* + H* → H₂(g); crystal: Si; face: (001)-2×1; cover of the other sites: H; top layers: with its top two layers of Ge)", "what_changes": "the site", "here": "at the two atoms of one dimer (Ge–H and Ge–H)"}], "method": {"slab": "The slab has 7 atomic layers, and was built at the bulk's r²SCAN+rVV10 lattice constants. Its lowest two layers are held, as is the underside's ending of H. The top's reconstruction and cover were chosen, and weren't tested against others. For this record DFT relaxed all but the 64 held atoms of the slab's 160 (Ge₃₂Si₈₀H₄₈), in a periodic cell of 15.37 by 15.37 Å at 90° (2.36 nm²) that is 25 Å high.", "dft": "Plane-wave PAW DFT in our DFT code, with a cutoff of 510 eV (around which the plane waves fade out), the single k-point (0.25, 0.25), Gaussian smearing of 0.02 eV and a dipole correction. Each gas is one molecule in a box, at the same cutoff. Structures were converged on r²SCAN+rVV10's own forces, to 0.03 eV/Å unless a doubt says otherwise, by our optimiser, in which a learned potential only chooses the next point. Each energy is then a single point with a search for lower electronic states, magnetic ones included. The values in HSE06-D3(BJ), rev-vdW-DF2 and RPBE are such single points on r²SCAN+rVV10's structures, and not those methods' own minima or saddles. RPBE has no dispersion term, so can put a state that dispersion binds, as it does a large adsorbed molecule, far too high.", "search": "Paths were searched with the potential PET-MAD (PET-MAD-S 1.6, learned from r²SCAN without spin), with D3(BJ) added. From 3 choices of reacting atoms it relaxed 190 poses with the bonds half made, tried to climb from 3 of them to saddles, and drove the bonds from 20 other starts, and found 23 paths, repeats included. 3 of the lowest paths were then tried in DFT. The record gives one that runs downhill from the gas if there is one, and otherwise the lowest, preferring those without side reactions. Each saddle has a negative curvature in DFT, and was followed down on both sides. A lower path, or another reaction altogether, may exist.", "clusters": "A value “on a cluster” is the slab's in HSE06-D3(BJ), plus the named method's less HSE06-D3(BJ)'s on H14Ge6Si3, which is cut from each structure around the reacting atoms, with H on its 12 cut bonds. A gas is its own cluster. Those runs are our DFT code's, all-electron and scalar-relativistic, with the functionals in x2c-TZVPPall with added diffuse functions, and with no counterpoise correction. Whatever the cluster leaves out, such as most of a molecule's binding by dispersion, stays the hybrid's. As a test of the cut, the change from r²SCAN+rVV10 to HSE06-D3(BJ) in the barrier differs by 0.01 eV between cluster and slab, or 0% of that value.", "zero_point_terms": "They are harmonic, from the vibrations of 8 atoms at and around the reacting bonds, with all the others held. Each is for r²SCAN+rVV10's own states, and needn't suit a method whose value is between others.", "warnings": "The optimiser's points go through the program's interface for dynamics, which can warn of a trajectory's energy whenever the search jumps to an unrelated structure. A real change of electronic state at a given structure shows against its single point, and is then listed as a doubt."}, "known_errors": ["This sort of step missed our check against measurements. Against 6 measured barriers to the desorption of H₂ from Si, Ge and diamond, and of HCl and HBr from Ge, with zero-point terms added and the lowest of our mechanisms for each, r²SCAN+rVV10 was off by 0.33 eV on average (15% of their mean size), and too high in 4. On the same structures the error was 0.34 eV (15%) in HSE06-D3(BJ), 0.43 eV (19%) in rev-vdW-DF2, 0.49 eV (21%) in RPBE. Of 8 differences over 0.3 eV between those cases, r²SCAN+rVV10 had the right sign in 8, and was off by 0.63 eV (39%) on average. Most of the references rest on desorption peaks with an assumed prefactor, and are uncertain by about 15%. The largest misses, on diamond, are each for one mechanism. ", "In 94 random steps of this kind, a second search with two to four times the tries found a path more than 0.1 eV lower, or one with no barrier, in 6, where barriers averaged 1.0 eV. Six slower ones hadn't ended, and neither search can find a mechanism that wasn't among its routes.", "On our structures, mostly of non-metals, VASP's single points repeated 133 of r²SCAN+rVV10's barriers to 0.008 eV on average (1% of their mean size), and 159 reaction energies to 0.012 eV (1%). A finer k-mesh moved such values by under 0.01 eV on average (under 1%), and by 0.17 eV at most.", "Energies are electronic ones, extrapolated to no smearing, with no zero-point, thermal or entropy terms and no spin–orbit coupling. They hold for this slab and coverage, and the slab's size wasn't varied for this case."], "doubts": ["Some of these results are doubtful; see the notes after them."], "reacting_bonds": {"site_and_mechanism": "the two groups join and leave", "bonds_to_form": ["H159–H160"], "bonds_to_break": ["Ge11–H159", "Ge12–H160"], "pairs_that_the_search_drew_together": ["Ge11–H160"]}, "outcome": "One saddle was found on the path.", "values": [{"quantity": "barrier", "definition": "The energy of the saddle less that of the surface before the step. The path itself starts 0.91 eV above the latter, and no barrier between those two was calculated.", "eV": {"r²SCAN+rVV10": 2.26, "HSE06-D3(BJ)": 2.28, "rev-vdW-DF2": 2.0, "RPBE": 2.04, "ωB97M-V on a cluster": 2.53}, "agreement": "The slab's 3 methods with dispersion span 0.28 eV, or 12% of r²SCAN+rVV10's value.", "zero_point_term_to_add_eV": {"r²SCAN+rVV10": -0.12}}, {"quantity": "reverse barrier", "definition": "The energy of the saddle less that of the path's end.", "eV": {"r²SCAN+rVV10": 0.89, "HSE06-D3(BJ)": 0.95, "rev-vdW-DF2": 1.06, "RPBE": 1.16, "ωB97M-V on a cluster": 1.13}, "agreement": "The slab's 3 methods with dispersion span 0.17 eV, or 19% of r²SCAN+rVV10's value.", "zero_point_term_to_add_eV": {"r²SCAN+rVV10": -0.03}}, {"quantity": "reaction energy", "definition": "The energy of the products apart less that of the surface before the step. It's negative where the step releases energy. The surface after is the lowest of 3 relaxed forms.", "eV": {"r²SCAN+rVV10": 1.43, "HSE06-D3(BJ)": 1.43, "rev-vdW-DF2": 1.01, "RPBE": 0.87, "ωB97M-V on a cluster": 1.51}, "agreement": "The slab's 3 methods with dispersion agree on the sign, and span 0.42 eV, or 29% of r²SCAN+rVV10's value. RPBE, without dispersion, has the same sign as r²SCAN+rVV10.", "zero_point_term_to_add_eV": {"r²SCAN+rVV10": -0.14}}, {"quantity": "reaction energy before anything leaves", "definition": "The energy of the path's end less that of the surface before the step.", "eV": {"r²SCAN+rVV10": 1.37, "HSE06-D3(BJ)": 1.33, "rev-vdW-DF2": 0.94, "RPBE": 0.89, "ωB97M-V on a cluster": 1.41}, "agreement": "The slab's 3 methods with dispersion agree on the sign, and span 0.43 eV, or 31% of r²SCAN+rVV10's value. RPBE, without dispersion, has the same sign as r²SCAN+rVV10.", "zero_point_term_to_add_eV": {"r²SCAN+rVV10": -0.08}}, {"quantity": "desorption energy of what leaves", "definition": "The energy of the products apart less that of the path's end. It includes the surface's relaxation afterwards, and no barrier to it was searched for.", "eV": {"r²SCAN+rVV10": 0.06, "HSE06-D3(BJ)": 0.1, "rev-vdW-DF2": 0.07, "RPBE": -0.02, "ωB97M-V on a cluster": 0.1}, "agreement": "The slab's 3 methods with dispersion agree on the sign, and span 0.04 eV.", "zero_point_term_to_add_eV": {"r²SCAN+rVV10": -0.05}}], "rate_constants": {"about": "log₁₀ of rates in s⁻¹ over one saddle at one site, by harmonic transition-state theory. Each takes its method's energies, and r²SCAN+rVV10's quantum vibrations of the atoms that the zero-point terms cover, with those under 50 cm⁻¹ raised to that. The spread is that of the methods with dispersion. It isn't the whole error, since tunnelling, other paths, anharmonic motion and the other atoms' entropy are left out. None is given where a barrier is too low for the theory, or from a molecule that the method binds by under 3kT. They haven't been checked against measurements, and aren't rates of growth or etching.", "tables": [{"of": "From the surface before the step over the saddle.", "rates": [{"celsius": 400, "log10_per_second": {"r²SCAN+rVV10": -2.6, "HSE06-D3(BJ)": -2.8, "rev-vdW-DF2": -0.7, "RPBE": -1.0, "ωB97M-V on a cluster": -4.7}, "spread_in_decades": 4.0}, {"celsius": 600, "log10_per_second": {"r²SCAN+rVV10": 1.1, "HSE06-D3(BJ)": 1.0, "rev-vdW-DF2": 2.6, "RPBE": 2.4, "ωB97M-V on a cluster": -0.5}, "spread_in_decades": 3.1}, {"celsius": 800, "log10_per_second": {"r²SCAN+rVV10": 3.5, "HSE06-D3(BJ)": 3.4, "rev-vdW-DF2": 4.7, "RPBE": 4.5, "ωB97M-V on a cluster": 2.2}, "spread_in_decades": 2.5}, {"celsius": 1000, "log10_per_second": {"r²SCAN+rVV10": 5.1, "HSE06-D3(BJ)": 5.0, "rev-vdW-DF2": 6.2, "RPBE": 6.0, "ωB97M-V on a cluster": 4.0}, "spread_in_decades": 2.2}]}]}, "states": {"about": "All of these are r²SCAN+rVV10's, unless a key names another method. An atom's number is its place in the cell, and a bonded neighbour is any atom within about 1.3 times the sum of the covalent radii, which at a saddle can be a mere contact. Energies count from the surface before the step, with any arriving gas far away. An imaginary wavenumber is from DFT's curvature along a direction that the optimiser's model gave, so its size is a lower limit. Stiff vibrations are the harmonic ones above 1300 cm⁻¹, of the atoms around the reacting bonds alone. Bader's charges are left out where their basins were doubtful, and on a slab with covalent bonds between like atoms, where their signs can mislead. Löwdin's are on another scale, and are too positive by the electrons that their orbitals miss, as their mean shows. A slab's gap and edges are those of the whole thin slab at its k-points, surface states and underside included, so they aren't the material's own. Those points omit Γ, so they can overstate even the slab's gap, and serve only to compare states. Where a molecule has no bound empty level, its LUMO is a state of its box. The dipole is the whole cell's, and is positive where its positive end is on top.", "in_order": [{"state": "the surface before the step", "is": "a minimum", "energy_eV": 0.0, "lengths_Å": {"H159–H160": 3.67, "Ge11–H159": 1.54, "Ge12–H160": 1.54, "Ge11–H160": 3.38}, "stiff_vibrations_per_cm": [2061, 2066], "bonded_neighbours_Å": {"Ge11": "H159 1.54, Ge23 2.41, Ge27 2.41, Ge12 2.48", "Ge12": "H160 1.54, Ge28 2.41, Ge24 2.41, Ge11 2.48", "H159": "Ge11 1.54", "H160": "Ge12 1.54"}, "loewdin_charges_e": {"Ge11": 0.1, "Ge12": 0.1, "H159": -0.02, "H160": -0.02, "mean of all atoms": 0.04}, "gap_eV": {"r²SCAN+rVV10": 1.86, "HSE06-D3(BJ)": 2.29}, "band_edges_from_the_vacuum_eV": {"r²SCAN+rVV10": {"highest_filled": -5.06, "lowest_empty": -3.2}, "HSE06-D3(BJ)": {"highest_filled": -5.26, "lowest_empty": -2.97}}, "dipole_e_Å": 0.27}, {"state": "the path's start", "is": "a minimum", "energy_eV": 0.91, "lengths_Å": {"H159–H160": 2.41, "Ge11–H159": 1.54, "Ge12–H160": 1.82, "Ge11–H160": 1.66}, "other_bonds_since_the_reactants": "Ge11–Ge12 parted"}, {"state": "the saddle", "is": "a saddle", "energy_eV": 2.26, "lengths_Å": {"H159–H160": 1.06, "Ge11–H159": 1.72, "Ge12–H160": 2.0, "Ge11–H160": 1.81}, "angles_deg": {"Ge11–H159–H160": 77, "Ge12–H160–H159": 154}, "imaginary_wavenumber_per_cm": 1208, "stiff_vibrations_per_cm": [1611], "bonded_neighbours_Å": {"Ge11": "H159 1.72, H160 1.81, Ge23 2.40, Ge27 2.40, Ge12 2.60", "Ge12": "Ge24 2.46, Ge28 2.46, Ge11 2.60", "H159": "Ge11 1.72", "H160": "Ge11 1.81"}, "loewdin_charges_e": {"Ge11": 0.16, "Ge12": -0.15, "H159": 0.02, "H160": 0.14, "mean of all atoms": 0.04}, "gap_eV": {"r²SCAN+rVV10": 1.79, "HSE06-D3(BJ)": 2.21}, "dipole_e_Å": 0.27}, {"state": "the path's end", "is": "a minimum", "energy_eV": 1.37, "lengths_Å": {"H159–H160": 0.75, "Ge11–H159": 3.05, "Ge12–H160": 4.11, "Ge11–H160": 2.93}, "stiff_vibrations_per_cm": [4360], "bonded_neighbours_Å": {"Ge11": "Ge23 2.40, Ge27 2.40, Ge12 2.50", "Ge12": "Ge24 2.50, Ge28 2.50, Ge11 2.50", "H159": "H160 0.75", "H160": "H159 0.75"}, "loewdin_charges_e": {"Ge11": 0.24, "Ge12": -0.1, "H159": 0.04, "H160": 0.04, "mean of all atoms": 0.04}, "gap_eV": {"r²SCAN+rVV10": 1.2, "HSE06-D3(BJ)": 1.61}, "dipole_e_Å": 0.25}, {"state": "the surface after the step", "is": "a minimum", "bonded_neighbours_Å": {"Ge11": "Ge23 2.40, Ge27 2.40, Ge12 2.49", "Ge12": "Ge11 2.49, Ge24 2.50, Ge28 2.50"}, "loewdin_charges_e": {"Ge11": 0.24, "Ge12": -0.09, "mean of all atoms": 0.04}, "gap_eV": {"r²SCAN+rVV10": 1.1, "HSE06-D3(BJ)": 1.52}, "band_edges_from_the_vacuum_eV": {"r²SCAN+rVV10": {"highest_filled": -5.04, "lowest_empty": -3.93}, "HSE06-D3(BJ)": {"highest_filled": -5.22, "lowest_empty": -3.7}}, "dipole_e_Å": 0.22}, {"state": "the leaving gas", "is": "a molecule of H₂", "lengths_Å": {"H159–H160": 0.74}, "stiff_vibrations_per_cm": [4429], "bonded_neighbours_Å": {"H159": "H160 0.74", "H160": "H159 0.74"}, "loewdin_charges_e": {"H159": 0.04, "H160": 0.04, "mean of all atoms": 0.04}, "homo_lumo_gap_eV": {"r²SCAN+rVV10": 10.91, "HSE06-D3(BJ)": 11.49}}]}, "structures": {"about": "Positions in Å of the reacting groups and the atoms that hold them, with the vacuum along +z. The slab is periodic in its plane, so two bonded atoms may be printed a cell apart. The minima and saddles are r²SCAN+rVV10's.", "the path's start": "Ge11 8.00 7.69 15.10; Ge12 11.39 7.69 15.52; Ge23 7.76 5.71 13.77; Ge24 11.46 5.87 13.84; Ge27 7.76 9.66 13.77; Ge28 11.46 9.51 13.84; H159 7.32 7.69 16.48; H160 9.58 7.69 15.62", "the saddle": "Ge11 8.54 7.69 14.81; Ge12 11.06 7.69 15.41; Ge23 7.76 5.67 13.77; Ge24 11.44 5.83 13.83; Ge27 7.76 9.71 13.77; Ge28 11.44 9.54 13.83; H159 8.29 7.68 16.51; H160 9.35 7.69 16.43", "the path's end": "Ge11 8.77 7.69 14.75; Ge12 11.15 7.69 15.54; Ge23 7.75 5.73 13.80; Ge24 11.45 5.87 13.85; Ge27 7.76 9.64 13.79; Ge28 11.45 9.51 13.85; H159 6.80 7.69 17.08; H160 7.48 7.69 17.38"}, "notes_on_the_results": {"doubts": ["As relaxed, the path's start differs from the surface as it was built and described: it has gained 1 Ge–H bond and has lost 1 Ge–Ge bond.", "The path's start lies 0.91 eV above the surface before the step. No path up to it was converged, so a higher saddle may lie there.", "By the path's start, Ge11–Ge12 parted too. The equation doesn't show that, and the energies include it.", "Another proposed path, which might be lower, came to nothing in DFT. It reacted in another way first."]}, "run_times": ["relaxations with the learned potential PET-MAD and D3(BJ) (160 atoms): 26 s on 8 vCPUs (Intel Xeon).", "search for the step's paths with the learned potential PET-MAD and D3(BJ) (160 atoms): 2,938 s on 16 vCPUs (AMD EPYC).", "r²SCAN+rVV10 relaxation in our DFT code, with the learned potential PET-MAD choosing the steps, 4 runs (158 to 160 atoms): 99 to 173 s each on 16 vCPUs (AMD EPYC, Intel Xeon).", "r²SCAN+rVV10 single point in our DFT code, with a search for lower electronic states, 8 runs (158 to 160 atoms): 155 to 567 s each on 16 vCPUs (AMD EPYC, Intel Xeon).", "r²SCAN+rVV10 search for saddles and their ends in our DFT code, with the learned potential PET-MAD choosing the steps (160 atoms): 2,287 s on 16 vCPUs (AMD EPYC).", "r²SCAN+rVV10 relaxation of a molecule in our DFT code, with the learned potential PET-MAD choosing the steps (2 atoms): 21 s on 8 vCPUs (Intel Xeon).", "r²SCAN+rVV10 single point of a molecule in our DFT code, with a search for lower electronic states (2 atoms): 75 s on 8 vCPUs (Intel Xeon).", "rev-vdW-DF2 single point of a molecule in our DFT code, with a search for lower electronic states (2 atoms): 16 s on 8 vCPUs (AMD EPYC).", "RPBE single point of a molecule in our DFT code, with a search for lower electronic states (2 atoms): 9 s on 8 vCPUs (AMD EPYC).", "HSE06-D3(BJ) single point of a molecule in our DFT code, with a search for lower electronic states (2 atoms): 14 s on 8 vCPUs (AMD EPYC).", "rev-vdW-DF2 single point in our DFT code, with a search for lower electronic states (160 atoms): 112 s on 16 vCPUs (AMD EPYC).", "RPBE single point in our DFT code, with a search for lower electronic states (160 atoms): 96 s on 16 vCPUs (AMD EPYC).", "HSE06-D3(BJ) single point in our DFT code, with a search for lower electronic states (160 atoms): 33 s on one H200.", "rev-vdW-DF2 single points on 3 structures in our DFT code, with a search for lower electronic states (160 atoms): 352 s on 16 vCPUs (AMD EPYC).", "RPBE single points on 3 structures in our DFT code, with a search for lower electronic states (160 atoms): 375 s on 16 vCPUs (AMD EPYC).", "HSE06-D3(BJ) single points on 3 structures in our DFT code, with a search for lower electronic states (160 atoms): 71 s on one H200.", "r²SCAN+rVV10 force constants by finite differences in our DFT code, 4 runs (158 to 160 atoms): 736 to 1,138 s each on 16 vCPUs (AMD EPYC).", "r²SCAN+rVV10 force constants by finite differences in our DFT code (2 atoms): 26 s on 8 vCPUs (AMD EPYC).", "single points of a molecule or a capped cluster in HSE06-D3(BJ), ωB97M-V, r²SCAN+rVV10, in a triple-zeta basis, in our DFT code, 5 runs (2 to 23 atoms): 7 to 158 s each on 8 vCPUs (AMD EPYC, Intel Xeon)."]}